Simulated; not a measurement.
{"formula": "NiHfTeO6", "space_group": "P-31c", "property": "effective masses", "method": {"name": "r²SCAN+U without spin–orbit coupling or phonons, as the bare bands' conductivity masses, averaged over each edge's carriers at 300 K", "program": "The DFT code and BoltzTraP2 26.3.1"}, "notes": ["A carrier's mass is the harmonic mean over directions.", "The distance to the next band is the least at one k-point, among the states within 0.1 eV of the edge.", "The moments are held in their order, which a real crystal may have lost at 300 K. Another order, even of nearly the same energy, can halve or double a heavy mass.", "These masses can depend strongly on the U, and with the same U two codes differed by a quarter in one of our tests. Real carriers in such a crystal may hop as small polarons, which are left out.", "Coordinates of k are in the reciprocal axes of the conventional cell.", "The remaining notes are on the crystal's structure and ground state.", "In our tests on oxides of divalent Mn or Ni, the gap in r²SCAN with a U was mostly too narrow, by up to 1.8 eV.", "r²SCAN+U can choose the wrong magnetic order, or give one to a crystal that really has none."], "caution": "Some of these results are doubtful; see the notes after them.", "structure": {"cell": {"a": 5.247, "c": 8.796}, "sites": [["Ni", "2b", 0, 0, 0], ["Hf", "2c", "1/3", "2/3", 0.25], ["Te", "2d", "2/3", "1/3", 0.25], ["O", "12i", 0.0222, 0.3596, 0.6305]], "relaxed_in": "r²SCAN+U (U = 2.4 eV on Ni)", "starting_structure": "a calculated one from the Alexandria database"}, "values": {"electron_mass_mₑ": 0.52, "electron_masses_by_direction_mₑ": {"in the ab plane": 0.45, "along c": 0.71}, "electron_density_of_states_mass_mₑ": 0.5, "effective_density_of_conduction_states_at_300_K_per_cm3": 9e+18, "conduction_bottom_at": "Γ", "distance_to_the_next_conduction_band_of_its_spin_eV": 0.45, "hole_mass_mₑ": 3.4, "hole_masses_by_direction_mₑ": {"in the ab plane": 6.8, "along c": 1.7}, "hole_density_of_states_mass_mₑ": 11, "effective_density_of_valence_states_at_300_K_per_cm3": 9.2e+20, "valence_top_at": "near k = (0.51, −0.22, 0.26)", "distance_to_the_next_valence_band_of_its_spin_eV": 0.08}, "ground_state": {"method": "r²SCAN+U", "program": "dft", "energy_above_hull_meV_per_atom": 129, "magnetic_order": "antiferromagnetic"}, "notes_on_the_results": {"on_the_method": {"known_error": "We have no test on magnets or on bands as narrow as its holes', whose masses depend strongly on the functional and the U, and whose real carriers often hop as small polarons."}}, "run_times": {"this_property": ["r²SCAN+U single point with band energies, 6 runs (18 atoms, 245 k-points, spin-polarised): from 18 s (bands at 1 k-point) to 58 s (bands at 320 k-points) on 16 vCPUs (AMD EPYC), summing to 3.4 min.", "BoltzTraP2, band interpolation and Boltzmann transport (18 atoms, 10 bands, 559 irreducible k-points): 9 s on 4 vCPUs (AMD EPYC).", "Together these used 54 vCPU-minutes."]}}